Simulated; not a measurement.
{"material": "amorphous Si₀.₇Mg₀.₃O₁.₇ on SiGe", "family": "amorphous insulators on silicon, germanium and other cubic channels", "design": {"channel": "SiGe", "host": "Si", "guest": "Mg", "share": 0.3, "nitrogen": 0}, "what": "one periodic stack of amorphous Si₀.₇Mg₀.₃O₁.₇ and SiGe(001), with two interfaces", "formula": "Mg15Ge44O101Si79", "method": "A stack is periodic, with two abrupt interfaces on SiGe(001), and has no native oxide, interlayer, hydrogen or fixed charge. The insulator has just enough extra anions to take the electrons of the faces' cut bonds. The channel is an unstrained, ordered cell of eight atoms, and not a random alloy. The insulator was melted and quenched between the faces by the learned potential PET-MAD, with every mass set to 25 u, under restraints that keep the channel whole, its back bonds free of anions, the anions apart and the film unpolarised. Then r²SCAN relaxed it for up to about eight steps at one k-point, with the channel's inner planes held, and lined up the two sides by the potentials at their atoms. The insulator's edges are medians over 6 cells of the glass alone, which PET-MAD quenched and r²SCAN relaxed. They are from PBE0 with 1/ε∞ of exact exchange, in one snapshot of PET-MAD's zero-point and 300 K vibrations. The channel's edges are HSE06's at r²SCAN's lattice, with the valence edge raised as spin–orbit coupling raises r²SCAN's. The code is our DFT code, but for the channel's lattice and spin–orbit shift and the glass's ε∞, which are VASP's.", "check_against_measurements": {"summary": "This method failed its check, against internal photoemission from one group on 12 channels and photoemission from seven groups on silicon. Between channels, a change in the insulator's conduction edge over the channel's valence edge was 0.68 eV off (root mean square), where 0.5 was allowed and predicting no change gives 0.70. A change of insulator was 0.69 eV off for electrons, against 0.64, and 0.87 for holes, against 0.92. Without silica, both were about twice as far off as predicting no change. Against internal photoemission, the conduction edges of insulators other than silica lay 0.5 eV too low on silicon, on average, and 0.5 eV too high on germanium. Barriers for holes were 0.7 eV too high on average, and Al₂O₃'s and HfO₂'s on silicon 0.9 to 2.3 eV too high. Nine of the alloy channels weren't compared, SiGe among them. The channel's gap, which the barrier for electrons subtracts, is unchecked, as are the density, the permittivity and the bonds.", "properties": {}}, "caveats": ["The potential feels no long-range field, and it sets where the ions near the interface end up, and so the interface's dipole. Melting eight pairs again in r²SCAN moved their mean barriers by up to 0.7 eV, and the standard errors leave that out.", "A stack has a gap if r²SCAN gives it over 0.3 eV at its one k-point. The others are averaged in, and the mean is unsound if they are the majority.", "By our own rule, a cell is partly crystallised if its cations' strongest Bragg peak is over half a perfect crystal's. Glassy ones have 0.15 to 0.4 of it, and some lie between.", "The hybrid's gaps of these glasses can miss those of real films by about 2 eV either way. Silica's is 9.9 eV against a measured 8.9 (Afanas'ev and Stesmans, 2000)."], "this_stack": {"electron_barrier_ev": 3.155, "hole_barrier_ev": 4.408, "r2scan_gap_at_one_k_point_ev": 1.158}, "mean_of_all_stacks": {"electron_barrier_ev": 2.66, "hole_barrier_ev": 4.903, "percent_with_a_gap": 100.0}, "partly_crystallised": false, "strongest_bragg_peak_of_the_cations": 0.191, "mean_atom_of_the_channel_faces": {"bonds_to_insulator_anions": 2.0, "bonds_to_insulator_cations": 0.062, "bonds_along_the_face": 0.0, "share_with_under_four_bonds": 0.0}, "largest_force_left_ev_angstrom": 0.062, "quench_ps": 13.8, "structure_from_learned_potential": {"lattice_angstrom": [[11.106, 0.0, 0.0], [0.0, 11.106, 0.0], [0.0, 0.0, 34.566]], "sites_fractional": [["Si", 0.0296, 0.01, 0.4002], ["Ge", 0.2302, 0.2249, 0.3914], ["Si", 0.0279, 0.5177, 0.4062], ["Ge", 0.2399, 0.7268, 0.4004], ["Si", 0.5276, 0.03, 0.4028], ["Ge", 0.7375, 0.2486, 0.4009], ["Si", 0.5198, 0.5346, 0.4043], ["Ge", 0.7238, 0.7486, 0.3933], ["Si", 0.1159, 0.381, 0.3611], ["Ge", 0.3864, 0.1192, 0.3585], ["Si", 0.1271, 0.871, 0.3607], ["Ge", 0.3812, 0.6199, 0.3595], ["Si", 0.617, 0.3861, 0.3638], ["Ge", 0.8824, 0.1231, 0.3636], ["Si", 0.6098, 0.8865, 0.3574], ["Ge", 0.8833, 0.6227, 0.3648], ["Si", 0.0003, 0.2504, 0.3218], ["Ge", 0.2503, 0.9964, 0.3205], ["Si", 0.0016, 0.7485, 0.3221], ["Ge", 0.2471, 0.4988, 0.321], ["Si", 0.5054, 0.2554, 0.3216], ["Ge", 0.7495, 0.0047, 0.3214], ["Si", 0.4978, 0.751, 0.3199], ["Ge", 0.7497, 0.5023, 0.3229], ["Si", 0.1223, 0.125, 0.2811], ["Ge", 0.3778, 0.375, 0.2811], ["Si", 0.1223, 0.625, 0.2811], ["Ge", 0.3778, 0.875, 0.2811], ["Si", 0.6223, 0.125, 0.2811], ["Ge", 0.8778, 0.375, 0.2811], ["Si", 0.6223, 0.625, 0.2811], ["Ge", 0.8778, 0.875, 0.2811], ["Si", 0.0027, 0.0, 0.241], ["Ge", 0.2472, 0.25, 0.241], ["Si", 0.0027, 0.5, 0.241], ["Ge", 0.2472, 0.75, 0.241], ["Si", 0.5027, 0.0, 0.241], ["Ge", 0.7472, 0.25, 0.241], ["Si", 0.5027, 0.5, 0.241], ["Ge", 0.7472, 0.75, 0.241], ["Si", 0.1223, 0.375, 0.2008], ["Ge", 0.3778, 0.125, 0.2008], ["Si", 0.1223, 0.875, 0.2008], ["Ge", 0.3778, 0.625, 0.2008], ["Si", 0.6223, 0.375, 0.2008], ["Ge", 0.8778, 0.125, 0.2008], ["Si", 0.6223, 0.875, 0.2008], ["Ge", 0.8778, 0.625, 0.2008], ["Si", 0.0027, 0.25, 0.1607], ["Ge", 0.2472, 0.0, 0.1607], ["Si", 0.0027, 0.75, 0.1607], ["Ge", 0.2472, 0.5, 0.1607], ["Si", 0.5027, 0.25, 0.1607], ["Ge", 0.7472, 0.0, 0.1607], ["Si", 0.5027, 0.75, 0.1607], ["Ge", 0.7472, 0.5, 0.1607], ["Si", 0.1223, 0.125, 0.1205], ["Ge", 0.3778, 0.375, 0.1205], ["Si", 0.1223, 0.625, 0.1205], ["Ge", 0.3778, 0.875, 0.1205], ["Si", 0.6223, 0.125, 0.1205], ["Ge", 0.8778, 0.375, 0.1205], ["Si", 0.6223, 0.625, 0.1205], ["Ge", 0.8778, 0.875, 0.1205], ["Si", 0.0061, 0.9999, 0.0799], ["Ge", 0.2528, 0.2511, 0.0791], ["Si", 0.0084, 0.4981, 0.0769], ["Ge", 0.2489, 0.748, 0.0819], ["Si", 0.5073, 0.9971, 0.0808], ["Ge", 0.7534, 0.248, 0.0784], ["Si", 0.5068, 0.494, 0.0798], ["Ge", 0.7536, 0.7476, 0.0799], ["Si", 0.1379, 0.3742, 0.0348], ["Ge", 0.3957, 0.1315, 0.0415], ["Si", 0.1296, 0.8737, 0.0418], ["Ge", 0.3864, 0.6304, 0.0437], ["Si", 0.6237, 0.3675, 0.0372], ["Ge", 0.9031, 0.1376, 0.0377], ["Si", 0.6306, 0.8763, 0.0409], ["Ge", 0.893, 0.6377, 0.037], ["Si", 0.0591, 0.222, 0.9928], ["Ge", 0.2586, 0.0069, 0.0067], ["Si", 0.0441, 0.7431, 0.9956], ["Ge", 0.255, 0.5298, 0.9977], ["Si", 0.5334, 0.2182, 0.9949], ["Ge", 0.7528, 0.0209, 0.0053], ["Si", 0.5276, 0.7288, 0.0042], ["Ge", 0.7416, 0.5182, 0.0035], ["O", 0.5717, 0.4118, 0.8413], ["O", 0.4173, 0.5025, 0.6141], ["Mg", 0.7532, 0.5186, 0.7391], ["Si", 0.7968, 0.6682, 0.5038], ["Mg", 0.8553, 0.168, 0.5113], ["O", 0.477, 0.1187, 0.5668], ["O", 0.2027, 0.4135, 0.6288], ["Mg", 0.1092, 0.9476, 0.7932], ["O", 0.908, 0.4214, 0.7513], ["Mg", 0.8546, 0.4598, 0.5613], ["Si", 0.7165, 0.8883, 0.9344], ["O", 0.6771, 0.143, 0.7583], ["O", 0.2389, 0.122, 0.5544], ["O", 0.6085, 0.6518, 0.4144], ["Si", 0.1121, 0.2375, 0.8284], ["O", 0.3459, 0.9426, 0.9701], ["O", 0.8171, 0.6412, 0.8881], ["O", 0.3438, 0.5629, 0.8762], ["O", 0.784, 0.1021, 0.6553], ["Si", 0.3979, 0.1851, 0.9151], ["O", 0.6262, 0.4928, 0.6504], ["Mg", 0.443, 0.5337, 0.8308], ["Si", 0.2881, 0.2065, 0.4754], ["Si", 0.9797, 0.3638, 0.7147], ["O", 0.1468, 0.1075, 0.9874], ["O", 0.1291, 0.6266, 0.9913], ["Mg", 0.45, 0.6533, 0.9161], ["O", 0.779, 0.5117, 0.953], ["Si", 0.3658, 0.1965, 0.5509], ["O", 0.0087, 0.0917, 0.5229], ["O", 0.0599, 0.2541, 0.7324], ["O", 0.905, 0.081, 0.7462], ["O", 0.2709, 0.8906, 0.8099], ["O", 0.0369, 0.3565, 0.8132], ["O", 0.1845, 0.9075, 0.8985], ["O", 0.6897, 0.0583, 0.5897], ["O", 0.3495, 0.3223, 0.5725], ["O", 0.9655, 0.861, 0.7765], ["O", 0.7876, 0.9977, 0.8057], ["O", 0.6054, 0.5868, 0.9026], ["O", 0.4529, 0.5142, 0.4442], ["Mg", 0.6442, 0.0006, 0.8455], ["O", 0.9814, 0.8151, 0.8809], ["Mg", 0.4517, 0.6738, 0.4669], ["O", 0.8176, 0.768, 0.8276], ["O", 0.7394, 0.6821, 0.6261], ["O", 0.2428, 0.0598, 0.4832], ["Si", 0.135, 0.2898, 0.9129], ["O", 0.153, 0.04, 0.7359], ["O", 0.5088, 0.2327, 0.7137], ["Si", 0.6686, 0.0401, 0.636], ["O", 0.3181, 0.7727, 0.4422], ["O", 0.2551, 0.2821, 0.8223], ["Si", 0.9082, 0.1805, 0.6549], ["O", 0.6096, 0.6099, 0.9969], ["O", 0.4857, 0.246, 0.794], ["Si", 0.4406, 0.9051, 0.9356], ["Si", 0.9006, 0.3781, 0.7983], ["Si", 0.8075, 0.1197, 0.7788], ["O", 0.0686, 0.45, 0.6907], ["O", 0.8091, 0.0204, 0.4787], ["O", 0.6575, 0.7251, 0.5061], ["O", 0.312, 0.5415, 0.9482], ["O", 0.2633, 0.232, 0.9245], ["Si", 0.4488, 0.1822, 0.6741], ["O", 0.8442, 0.6167, 0.543], ["O", 0.9858, 0.932, 0.4374], ["O", 0.7777, 0.3144, 0.4466], ["Mg", 0.6929, 0.5458, 0.8464], ["O", 0.5108, 0.6999, 0.6445], ["O", 0.4181, 0.8181, 0.8985], ["Mg", 0.3246, 0.9261, 0.8661], ["O", 0.6059, 0.6239, 0.7413], ["O", 0.5806, 0.7876, 0.5775], ["Si", 0.6228, 0.7673, 0.6228], ["Si", 0.7259, 0.6174, 0.9256], ["O", 0.6312, 0.3869, 0.7502], ["Si", 0.0973, 0.8038, 0.9102], ["Mg", 0.6379, 0.0573, 0.4745], ["Si", 0.2905, 0.0978, 0.7332], ["O", 0.1243, 0.1169, 0.411], ["O", 0.4735, 0.7638, 0.9627], ["O", 0.6332, 0.1289, 0.4175], ["Mg", 0.0133, 0.3985, 0.6354], ["O", 0.1287, 0.6171, 0.4171], ["O", 0.1494, 0.6668, 0.9055], ["Si", 0.593, 0.7234, 0.775], ["O", 0.5466, 0.1063, 0.6503], ["Mg", 0.2375, 0.4676, 0.6822], ["Si", 0.6106, 0.0814, 0.552], ["Si", 0.0287, 0.1139, 0.724], ["Si", 0.8482, 0.7763, 0.8722], ["O", 0.7881, 0.5536, 0.4724], ["Si", 0.4935, 0.5552, 0.6507], ["O", 0.4406, 0.7928, 0.5094], ["O", 0.4409, 0.2499, 0.8753], ["O", 0.5776, 0.6501, 0.8158], ["O", 0.5962, 0.9566, 0.5252], ["O", 0.4849, 0.9595, 0.8271], ["Si", 0.4037, 0.9147, 0.7913], ["O", 0.8185, 0.4818, 0.8143], ["O", 0.9593, 0.2392, 0.6166], ["O", 0.8579, 0.478, 0.6171], ["O", 0.4765, 0.2356, 0.9522], ["O", 0.8742, 0.3598, 0.5124], ["O", 0.3963, 0.2898, 0.6474], ["O", 0.8427, 0.243, 0.7995], ["O", 0.9732, 0.4464, 0.4431], ["Si", 0.5679, 0.8113, 0.5318], ["O", 0.8081, 0.9679, 0.9597], ["O", 0.5853, 0.9456, 0.9385], ["O", 0.0333, 0.8071, 0.9539], ["Mg", 0.3524, 0.9134, 0.4748], ["O", 0.0405, 0.275, 0.9493], ["O", 0.7116, 0.8113, 0.7674], ["Si", 0.8607, 0.8982, 0.4607], ["O", 0.4072, 0.5223, 0.6885], ["O", 0.3169, 0.2583, 0.4338], ["O", 0.3333, 0.103, 0.6883], ["O", 0.2944, 0.238, 0.7486], ["O", 0.0059, 0.0953, 0.6782], ["O", 0.4694, 0.8023, 0.7691], ["O", 0.8809, 0.7791, 0.4872], ["O", 0.887, 0.2992, 0.6843], ["O", 0.0854, 0.2266, 0.8746], ["Si", 0.8523, 0.4207, 0.4701], ["O", 0.1657, 0.2567, 0.4959], ["Si", 0.5504, 0.2706, 0.8449], ["Si", 0.1426, 0.1256, 0.5183], ["O", 0.4867, 0.9882, 0.4458], ["Si", 0.3433, 0.3078, 0.7869], ["O", 0.6742, 0.1671, 0.521], ["O", 0.15, 0.4318, 0.9036], ["O", 0.3761, 0.4485, 0.7803], ["O", 0.8202, 0.5535, 0.6894], ["O", 0.6509, 0.8971, 0.6424], ["Si", 0.337, 0.3804, 0.6148], ["Mg", 0.4912, 0.4964, 0.7382], ["O", 0.6514, 0.1362, 0.9898], ["O", 0.6497, 0.1716, 0.8482], ["O", 0.7515, 0.8843, 0.8875], ["O", 0.0881, 0.1125, 0.8083], ["Si", 0.2339, 0.5494, 0.9065], ["O", 0.3821, 0.0169, 0.7574], ["O", 0.4, 0.2222, 0.5051], ["Si", 0.8315, 0.8572, 0.7906], ["Si", 0.767, 0.5504, 0.6471], ["Si", 0.5848, 0.2524, 0.7533], ["O", 0.7307, 0.7486, 0.9476], ["O", 0.7577, 0.857, 0.4295], ["O", 0.4065, 0.0414, 0.9079]]}, "structure_after_r2scan": {"lattice_angstrom": [[11.106, 0.0, 0.0], [0.0, 11.106, 0.0], [0.0, 0.0, 34.566]], "sites_fractional": [["Si", 0.0235, 0.0086, 0.4004], ["Ge", 0.2249, 0.223, 0.3932], ["Si", 0.0223, 0.513, 0.4058], ["Ge", 0.2289, 0.7246, 0.4003], ["Si", 0.5238, 0.0256, 0.4032], ["Ge", 0.7313, 0.2445, 0.4009], ["Si", 0.5175, 0.5327, 0.4044], ["Ge", 0.7224, 0.7447, 0.3936], ["Si", 0.1144, 0.3776, 0.3615], ["Ge", 0.3819, 0.1199, 0.36], ["Si", 0.1217, 0.87, 0.3608], ["Ge", 0.3772, 0.6218, 0.3606], ["Si", 0.613, 0.3821, 0.3641], ["Ge", 0.8772, 0.1225, 0.3643], ["Si", 0.6091, 0.8826, 0.358], ["Ge", 0.8807, 0.622, 0.3651], ["Si", 0.9978, 0.2481, 0.3218], ["Ge", 0.2485, 0.9945, 0.3208], ["Si", 0.9992, 0.7464, 0.3217], ["Ge", 0.2461, 0.4973, 0.3212], ["Si", 0.5025, 0.2527, 0.3214], ["Ge", 0.7472, 0.0022, 0.3213], ["Si", 0.4953, 0.7498, 0.3198], ["Ge", 0.7475, 0.4994, 0.3231], ["Si", 0.1223, 0.125, 0.2811], ["Ge", 0.3778, 0.375, 0.2811], ["Si", 0.1223, 0.625, 0.2811], ["Ge", 0.3778, 0.875, 0.2811], ["Si", 0.6223, 0.125, 0.2811], ["Ge", 0.8778, 0.375, 0.2811], ["Si", 0.6223, 0.625, 0.2811], ["Ge", 0.8778, 0.875, 0.2811], ["Si", 0.0027, 0.0, 0.241], ["Ge", 0.2472, 0.25, 0.241], ["Si", 0.0027, 0.5, 0.241], ["Ge", 0.2472, 0.75, 0.241], ["Si", 0.5027, 0.0, 0.241], ["Ge", 0.7472, 0.25, 0.241], ["Si", 0.5027, 0.5, 0.241], ["Ge", 0.7472, 0.75, 0.241], ["Si", 0.1223, 0.375, 0.2008], ["Ge", 0.3778, 0.125, 0.2008], ["Si", 0.1223, 0.875, 0.2008], ["Ge", 0.3778, 0.625, 0.2008], ["Si", 0.6223, 0.375, 0.2008], ["Ge", 0.8778, 0.125, 0.2008], ["Si", 0.6223, 0.875, 0.2008], ["Ge", 0.8778, 0.625, 0.2008], ["Si", 0.0027, 0.25, 0.1607], ["Ge", 0.2472, 0.0, 0.1607], ["Si", 0.0027, 0.75, 0.1607], ["Ge", 0.2472, 0.5, 0.1607], ["Si", 0.5027, 0.25, 0.1607], ["Ge", 0.7472, 0.0, 0.1607], ["Si", 0.5027, 0.75, 0.1607], ["Ge", 0.7472, 0.5, 0.1607], ["Si", 0.1223, 0.125, 0.1205], ["Ge", 0.3778, 0.375, 0.1205], ["Si", 0.1223, 0.625, 0.1205], ["Ge", 0.3778, 0.875, 0.1205], ["Si", 0.6223, 0.125, 0.1205], ["Ge", 0.8778, 0.375, 0.1205], ["Si", 0.6223, 0.625, 0.1205], ["Ge", 0.8778, 0.875, 0.1205], ["Si", 0.0011, 0.003, 0.0807], ["Ge", 0.2507, 0.2522, 0.0797], ["Si", 0.0051, 0.5005, 0.0774], ["Ge", 0.2453, 0.7499, 0.0828], ["Si", 0.5041, 0.9991, 0.0813], ["Ge", 0.7496, 0.2491, 0.0788], ["Si", 0.5032, 0.4959, 0.0803], ["Ge", 0.7502, 0.7496, 0.0803], ["Si", 0.1324, 0.3741, 0.0358], ["Ge", 0.3893, 0.1302, 0.0416], ["Si", 0.1223, 0.8742, 0.0438], ["Ge", 0.3793, 0.6304, 0.0445], ["Si", 0.6171, 0.367, 0.0378], ["Ge", 0.8946, 0.1364, 0.0378], ["Si", 0.624, 0.8759, 0.0413], ["Ge", 0.8857, 0.6374, 0.0374], ["Si", 0.0509, 0.2212, 0.9955], ["Ge", 0.2489, 0.0046, 0.0089], ["Si", 0.0366, 0.7436, 0.9985], ["Ge", 0.2462, 0.5301, 0.9993], ["Si", 0.5269, 0.2181, 0.9961], ["Ge", 0.7445, 0.0192, 0.0058], ["Si", 0.5198, 0.7278, 0.0056], ["Ge", 0.7336, 0.5171, 0.0053], ["O", 0.5474, 0.4059, 0.8423], ["O", 0.3999, 0.4793, 0.6138], ["Mg", 0.7302, 0.5052, 0.7382], ["Si", 0.798, 0.6643, 0.5048], ["Mg", 0.8495, 0.158, 0.5131], ["O", 0.4703, 0.1077, 0.5703], ["O", 0.1858, 0.3913, 0.6307], ["Mg", 0.0915, 0.9393, 0.7968], ["O", 0.8848, 0.4108, 0.7531], ["Mg", 0.8436, 0.4534, 0.5602], ["Si", 0.6986, 0.8856, 0.936], ["O", 0.6563, 0.1333, 0.7601], ["O", 0.2328, 0.0911, 0.5559], ["O", 0.6155, 0.6399, 0.4132], ["Si", 0.0932, 0.2304, 0.8307], ["O", 0.3259, 0.9309, 0.9718], ["O", 0.7984, 0.6374, 0.8897], ["O", 0.3242, 0.5631, 0.877], ["O", 0.7667, 0.0781, 0.659], ["Si", 0.3829, 0.1829, 0.9177], ["O", 0.6076, 0.4722, 0.6509], ["Mg", 0.4205, 0.5281, 0.8312], ["Si", 0.2759, 0.1926, 0.4778], ["Si", 0.9559, 0.3498, 0.7165], ["O", 0.1378, 0.1066, 0.9899], ["O", 0.12, 0.6264, 0.9939], ["Mg", 0.4331, 0.6501, 0.9175], ["O", 0.7674, 0.5104, 0.9546], ["Si", 0.3545, 0.174, 0.5526], ["O", 0.9991, 0.0746, 0.5258], ["O", 0.0373, 0.2431, 0.7358], ["O", 0.8844, 0.069, 0.7488], ["O", 0.2541, 0.8816, 0.8116], ["O", 0.0159, 0.3478, 0.8156], ["O", 0.1661, 0.9034, 0.8981], ["O", 0.6771, 0.0376, 0.5925], ["O", 0.3255, 0.3001, 0.573], ["O", 0.9484, 0.8541, 0.779], ["O", 0.7664, 0.9883, 0.8077], ["O", 0.5883, 0.5796, 0.9052], ["O", 0.4485, 0.5095, 0.4441], ["Mg", 0.6246, 0.995, 0.848], ["O", 0.9574, 0.816, 0.8854], ["Mg", 0.4087, 0.6535, 0.4704], ["O", 0.8009, 0.7618, 0.8296], ["O", 0.7202, 0.66, 0.625], ["O", 0.23, 0.0456, 0.4835], ["Si", 0.1215, 0.2881, 0.9154], ["O", 0.1346, 0.0303, 0.7396], ["O", 0.4887, 0.2175, 0.7145], ["Si", 0.6525, 0.017, 0.6384], ["O", 0.2987, 0.7662, 0.4444], ["O", 0.2354, 0.2748, 0.8229], ["Si", 0.888, 0.1605, 0.6583], ["O", 0.6011, 0.6084, 0.9994], ["O", 0.4637, 0.2385, 0.7948], ["Si", 0.4248, 0.9016, 0.9379], ["Si", 0.8796, 0.3682, 0.8003], ["Si", 0.7863, 0.1101, 0.7807], ["O", 0.0459, 0.4321, 0.6915], ["O", 0.8016, 0.0151, 0.4796], ["O", 0.6609, 0.7212, 0.5094], ["O", 0.2966, 0.5433, 0.9489], ["O", 0.2506, 0.2341, 0.9282], ["Si", 0.4312, 0.1614, 0.6751], ["O", 0.8493, 0.612, 0.5436], ["O", 0.978, 0.9301, 0.4374], ["O", 0.7705, 0.3115, 0.4466], ["Mg", 0.6714, 0.5376, 0.8485], ["O", 0.4926, 0.6788, 0.6438], ["O", 0.4034, 0.8158, 0.9005], ["Mg", 0.3093, 0.9213, 0.8677], ["O", 0.5858, 0.6144, 0.7423], ["O", 0.5636, 0.7748, 0.578], ["Si", 0.6051, 0.7477, 0.6227], ["Si", 0.7095, 0.6136, 0.9275], ["O", 0.6079, 0.3761, 0.7506], ["Si", 0.0789, 0.8025, 0.912], ["Mg", 0.6303, 0.052, 0.4757], ["Si", 0.2715, 0.0877, 0.735], ["O", 0.1191, 0.1135, 0.4124], ["O", 0.4617, 0.7594, 0.9643], ["O", 0.6283, 0.1246, 0.4187], ["Mg", 0.995, 0.3779, 0.6361], ["O", 0.1241, 0.6105, 0.418], ["O", 0.1275, 0.664, 0.9071], ["Si", 0.5751, 0.715, 0.7759], ["O", 0.5296, 0.0801, 0.6536], ["Mg", 0.2159, 0.4515, 0.6832], ["Si", 0.6024, 0.0681, 0.5544], ["Si", 0.0094, 0.1023, 0.7274], ["Si", 0.8276, 0.7729, 0.8742], ["O", 0.7862, 0.5487, 0.4739], ["Si", 0.4747, 0.5346, 0.6502], ["O", 0.4344, 0.7783, 0.5094], ["O", 0.421, 0.2429, 0.8766], ["O", 0.5583, 0.6428, 0.8169], ["O", 0.5834, 0.947, 0.5263], ["O", 0.4659, 0.9527, 0.8293], ["Si", 0.3864, 0.9076, 0.7932], ["O", 0.7982, 0.4698, 0.8178], ["O", 0.9395, 0.2184, 0.6201], ["O", 0.8392, 0.4572, 0.6167], ["O", 0.467, 0.2339, 0.9534], ["O", 0.8682, 0.3515, 0.5123], ["O", 0.3823, 0.2661, 0.6468], ["O", 0.823, 0.2326, 0.8013], ["O", 0.9688, 0.4408, 0.4431], ["Si", 0.5607, 0.7999, 0.532], ["O", 0.7944, 0.9651, 0.9597], ["O", 0.5685, 0.9444, 0.9417], ["O", 0.0247, 0.8085, 0.9569], ["Mg", 0.3476, 0.9053, 0.4746], ["O", 0.0278, 0.273, 0.9519], ["O", 0.6959, 0.7999, 0.7687], ["Si", 0.8547, 0.894, 0.461], ["O", 0.3879, 0.5044, 0.6882], ["O", 0.3039, 0.2529, 0.4376], ["O", 0.3131, 0.087, 0.69], ["O", 0.2741, 0.2298, 0.749], ["O", 0.9893, 0.0805, 0.6818], ["O", 0.4531, 0.7969, 0.7706], ["O", 0.8802, 0.7757, 0.4876], ["O", 0.8627, 0.2789, 0.6878], ["O", 0.0736, 0.222, 0.8773], ["Si", 0.848, 0.4151, 0.4701], ["O", 0.1582, 0.2407, 0.5015], ["Si", 0.5283, 0.2643, 0.8456], ["Si", 0.1339, 0.1045, 0.5205], ["O", 0.4808, 0.9825, 0.4462], ["Si", 0.322, 0.3003, 0.7871], ["O", 0.669, 0.1558, 0.5247], ["O", 0.1338, 0.43, 0.9057], ["O", 0.3536, 0.441, 0.7804], ["O", 0.8015, 0.5348, 0.6889], ["O", 0.6359, 0.8736, 0.6443], ["Si", 0.3189, 0.3575, 0.6155], ["Mg", 0.4699, 0.4876, 0.7386], ["O", 0.6451, 0.1369, 0.9908], ["O", 0.6287, 0.1664, 0.8485], ["O", 0.7276, 0.8795, 0.8886], ["O", 0.0679, 0.1042, 0.8117], ["Si", 0.2156, 0.5491, 0.9077], ["O", 0.3652, 0.0122, 0.7602], ["O", 0.3907, 0.1994, 0.5071], ["Si", 0.8135, 0.8492, 0.7922], ["Si", 0.7481, 0.5297, 0.6465], ["Si", 0.5629, 0.241, 0.754], ["O", 0.7137, 0.7459, 0.9491], ["O", 0.7492, 0.8507, 0.4313], ["O", 0.3887, 0.0387, 0.9115]]}, "definitions": "The barrier for holes is the channel's valence edge less the insulator's, and that for electrons is the insulator's conduction edge less the channel's. By our own rule, the glass's valence edge passes over one filled level for every 20 anions, which in oxides usually puts it 0.2 to 0.7 eV under the highest, and with nitrogen can put it further. Its conduction edge passes over up to as many empty levels that are spread over fewer than ten atoms.", "run_times": ["r²SCAN and HSE06 on the channel's crystal in our DFT code (8 atoms): 40 s on 16 vCPUs (AMD EPYC).", "melt, quench and vibrations of the glass with PET-MAD, 6 runs (119 atoms): 2,478 to 2,575 s each on 4 vCPUs (AMD EPYC).", "r²SCAN relaxation of the glass in our DFT code, 6 runs (119 atoms): 84 to 289 s each on 16 vCPUs (AMD EPYC).", "levels of the glass in our DFT code, once with HSE06 and twice with dielectric-dependent PBE0, 6 runs (119 atoms): 257 to 471 s each on 16 vCPUs (AMD EPYC, Intel Xeon).", "melt and quench of the insulator on the channel with PET-MAD, 10 runs (239 atoms): 712 to 1,628 s each on 16 vCPUs (AMD EPYC, Intel Xeon).", "r²SCAN relaxation of the stack in our DFT code, 10 runs (239 atoms): 138 to 617 s each on 16 vCPUs (AMD EPYC, Intel Xeon)."]}